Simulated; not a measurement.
{"formula": "Hf2WRu5B2", "space_group": "P4/mbm", "property": "Bader charges", "method": {"name": "r²SCAN, with Bader's analysis of the density", "program": "our DFT code", "known_error": "In our tests on over 100 crystals, our DFT code's and VASP's mean charges of an element differed by 0.01 e in the median, and by about 0.3 e at most, in perchlorates, where our DFT code's match a calculation with all the electrons."}, "notes": ["Sites are numbered by element in the order of the structure's list, and are given only where an element's atoms differ by 0.05 e or more.", "A Bader charge is not an oxidation state: in a salt it's usually smaller, and in an alloy it also counts how the atoms share the space.", "Our own script averages the atoms' charges, and gives any maximum of the density on a bond between two like atoms of a non-metal or metalloid to those atoms.", "Electrons between the atoms, as in an electride, count as an atom's unless the density has a maximum there.", "The values leave out spin–orbit coupling."], "values": {"mean_charges_e": {"Hf": 1.76, "W": 0.73, "Ru": -0.7, "B": -0.37}, "charges_of_unlike_sites_e": {"Ru1": -0.58, "Ru2": -0.73}, "mean_basin_volumes_Å3": {"Hf": 12.2, "W": 14.3, "Ru": 16.1, "B": 7.8}}, "structure": {"cell": {"a": 9.393, "c": 3.058}, "sites": [["Hf", "4g", 0.176, 0.676, 0], ["W", "2a", 0, 0, 0], ["Ru", "2c", 0, 0.5, 0.5], ["Ru", "8j", 0.0708, 0.216, 0.5], ["B", "4g", 0.3792, 0.8792, 0]], "relaxed_in": "r²SCAN", "starting_structure": "a calculated one from the Alexandria database"}, "ground_state": {"method": "r²SCAN", "program": "our DFT code", "energy_above_hull_meV_per_atom": 0, "magnetic_order": "none"}, "run_times": {"this_property": ["Our DFT code, r²SCAN single point with Bader charges (20 atoms, 324 k-points): 41 s on 16 vCPUs (Intel Xeon)."]}}